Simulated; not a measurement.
{"formula": "C14H10F6N2", "space_group": "P-1", "property": "refractive index and optical absorption", "method": {"name": "r²SCAN+rVV10 by independent particles, moved to HSE06's gap, without excitons, local fields, phonons or spin–orbit coupling", "program": "dft", "known_error": "In our tests on three crystals of molecules or rare-gas atoms the refractive index was 6 to 9% too high, partly because their relaxed cells are denser than the measured ones."}, "notes": ["Local fields, which are strong in a molecule or a molecular ion, would lower the index most along its bonds, and can halve the birefringence.", "The onsets rest on HSE06's gap, which is too narrow in such crystals, and leave out excitons, which lower a real edge and so take back much of that error, or reverse it. In our two tests, that gap lay 0.3 and 0.4 eV above the measured edge of absorption.", "Coordinates of k are in the reciprocal axes of the conventional cell.", "The remaining notes are on the crystal's structure and ground state.", "In a crystal of molecules, the gap in r²SCAN+rVV10 was typically 35 to 45% narrower than by G₀W₀ in our tests."], "values": {"refractive_index_at_long_wavelengths": 1.65, "electronic_permittivity": 2.71, "refractive_index_at_589_nm": 1.68, "refractive_index_at_589_nm_by_polarisation": {"at 52° from a": 1.54, "at 41° from a": 1.63, "at 36° from b": 1.86}, "birefringence_at_long_wavelengths": 0.266, "birefringence_at_589_nm": 0.32, "abbe_number": 24, "onset_of_direct_absorption_at_1_per_μm_eV": 4.08, "onset_above_band_gap_eV": 0.0, "onset_of_direct_absorption_at_10_per_μm_eV": 4.37, "direct_absorption_at_589_nm_per_μm": 0, "efficiency_of_an_ideal_solar_cell_0.5_μm_thick_by_direct_absorption_percent": 0.0}, "structure": {"cell": {"a": 6.441, "b": 9.035, "c": 11.93, "alpha": 84.59, "beta": 78.91, "gamma": 72.32}, "sites": [["C", "2i", 0.0113, 0.4933, 0.3613], ["C", "2i", 0.027, 0.3629, 0.1506], ["C", "2i", 0.0678, 0.2027, 0.4142], ["C", "2i", 0.0645, 0.1357, 0.3001], ["C", "2i", 0.1039, 0.8928, 0.1301], ["C", "2i", 0.1637, 0.3372, 0.3468], ["C", "2i", 0.1748, 0.2579, 0.2308], ["C", "2i", 0.2036, 0.9677, 0.3041], ["C", "2i", 0.2283, 0.0753, 0.4692], ["C", "2i", 0.2282, 0.8605, 0.2276], ["C", "2i", 0.3005, 0.9473, 0.4069], ["C", "2i", 0.3711, 0.3417, 0.3756], ["C", "2i", 0.3879, 0.7014, 0.2311], ["C", "2i", 0.4109, 0.1946, 0.1647], ["H", "2i", 0.0033, 0.1829, 0.8604], ["H", "2i", 0.0997, 0.8469, 0.7193], ["H", "2i", 0.0903, 0.7465, 0.5315], ["H", "2i", 0.002, 0.0127, 0.1232], ["H", "2i", 0.2175, 0.8648, 0.049], ["H", "2i", 0.2719, 0.0874, 0.5502], ["H", "2i", 0.3146, 0.6142, 0.2122], ["H", "2i", 0.4133, 0.8391, 0.432], ["H", "2i", 0.4486, 0.6684, 0.3116], ["H", "2i", 0.4683, 0.3051, 0.8366], ["N", "2i", 0.1076, 0.383, 0.6239], ["N", "2i", 0.4689, 0.6541, 0.5968], ["F", "2i", 0.024, 0.2839, 0.0616], ["F", "2i", 0.0941, 0.4873, 0.1093], ["F", "2i", 0.1818, 0.5847, 0.7955], ["F", "2i", 0.4162, 0.1097, 0.0778], ["F", "2i", 0.4505, 0.8955, 0.769], ["F", "2i", 0.4958, 0.3111, 0.1212]], "relaxed_in": "r²SCAN+rVV10", "starting_structure": "a measured one from the Crystallography Open Database"}, "ground_state": {"method": "r²SCAN+rVV10", "program": "dft", "energy_above_hull_meV_per_atom": 393, "magnetic_order": "none"}, "notes_on_the_results": {"notes": ["Every transition is moved up by 0.89 eV, which makes the least direct gap 4.08 eV, as in HSE06. That is also its band gap.", "The transition across r²SCAN+rVV10's least direct gap, at the zone-boundary point k = (0.5, 0, 0.5), is weak: its Kane energy 2|p|²/m is 0.33 eV, as a mean over polarisations. The first transition at that point whose mean Kane energy is 1 eV or more lies 0.36 eV higher.", "Some polarisation reaches 1 per μm at 4.08 eV, and at 4.78 eV all of them do, a spread of 0.71 eV. The first polarisation lies at 30° from b and the last nearly perpendicular to the bc plane, 85° apart. In between, the strongest absorption falls back to 1.9 per μm, at 4.34 eV.", "Up to 11 eV, the mean ε₂, smoothed by 0.1 eV, has peaks of 2.8 at 4.5 eV, 2.2 at 8.3 eV and 1.6 at 9.5 eV.", "The remaining notes are on the crystal's structure and ground state.", "Its volume ends 9% smaller than in the measured structure from which it began. The calculation leaves out thermal and zero-point expansion."]}, "run_times": {"this_property": ["HSE06 single point with band energies (64 atoms, 12 k-points, bands at 6 k-points): 31 s on 32 vCPUs (Intel Xeon).", "r²SCAN+rVV10 single point with independent-particle optics (64 atoms, 30 k-points, 274 bands, k·p interpolation between the k-points): 3.4 min on 16 vCPUs (Intel Xeon).", "r²SCAN+rVV10 single point with independent-particle optics (64 atoms, 30 k-points, 1 k-point for the optics, 90 empty bands): 59 s on 16 vCPUs (Intel Xeon).", "Together these used 86 vCPU-minutes."]}}